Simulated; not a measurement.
{"material": "amorphous Lu₀.₇Zr₀.₃O₁.₆₅ on monolayer MoSe₂", "family": "amorphous insulators on monolayer channels", "design": {"channel": "MoSe2", "host": "Lu", "guest": "Zr", "share": 0.3, "nitrogen": 0}, "what": "one periodic stack of amorphous Lu₀.₇Zr₀.₃O₁.₆₅ and monolayer MoSe₂, with two interfaces", "formula": "Lu30Mo12Zr13H8O75Se24", "method": "A stack is periodic, with one perfect trigonal prismatic sheet of 12 formula units between the two faces of a film of the insulator. The film was melted and quenched alone by the learned potential PET-MAD, with every mass set to 25 u, and four hydrogens on each face, which extra anions balance (two H₂O in an oxide). Restraints kept it within 21 Å, the anions apart, and each hydrogen on an anion near its face. That potential, with D3's dispersion, laid the sheet on the film and set the stack's height. Then r²SCAN+rVV10 relaxed its atoms for up to about eight steps at Γ, and r²SCAN at one other k-point lined up the sheet and the film's middle by the potentials at their atoms. The insulator's edges are medians over 6 cells of the glass alone, which PET-MAD quenched and r²SCAN relaxed. They are from PBE0 with 1/ε∞ of exact exchange, in one snapshot of PET-MAD's zero-point and 300 K vibrations. The sheet is cut from the 2H crystal, as r²SCAN+rVV10 relaxes that. Its edges are the free sheet's in HSE06, each moved as spin–orbit coupling moves r²SCAN's. The code is our DFT code, but for the crystal, the spin–orbit shifts and the glass's ε∞, which are VASP's.", "check_against_measurements": {"summary": "This method failed its check, against 20 barriers for holes by photoemission on MoS₂ and WS₂ of one or more layers. A change of insulator was 1.31 eV off (root mean square), where 0.5 was allowed and predicting no change gives 1.28. The values were 1.0 eV off, and the worst, one each of TiO₂ and ZnO, 2.5 eV. Three changes of channel on silica were 0.95 eV off, against 0.57. Six conduction edges by internal photoemission were from 0.4 eV too low to 1.4 eV too high. These figures are from before hydrogen was tethered to the anions in the melt. The channel's gap, which the barrier for electrons subtracts, is unchecked, as are the density, the permittivity and the bonds.", "properties": {}}, "caveats": ["The barriers rest on the dipoles of the film's faces, which the potential and the assumed amount of hydrogen set, and the standard errors leave that out. The potential feels no long-range field, and nothing keeps a film unpolarised. So a stack's barriers are for the film's middle, between faces whose own can differ by 2 eV. An insulator that is grown on a sheet may meet it quite differently, and its screening of the sheet's gap isn't included.", "A stack has a gap if r²SCAN gives it over 0.3 eV at its one k-point. The others are averaged in, and the mean is unsound if they are the majority.", "By our own rule, a cell is partly crystallised if its cations' strongest Bragg peak is over half a perfect crystal's. Glassy ones have 0.15 to 0.4 of it, and some lie between.", "The hybrid's gaps of these glasses can miss those of real films by about 2 eV either way. Silica's is 9.9 eV against a measured 8.9 (Afanas'ev and Stesmans, 2000).", "The quick quench leaves defects in some films, such as molecules of water, or silicon with under four anions."], "this_stack": {"electron_barrier_ev": 2.336, "hole_barrier_ev": 1.689, "r2scan_gap_at_one_k_point_ev": 1.965}, "mean_of_all_stacks": {"electron_barrier_ev": 2.535, "hole_barrier_ev": 1.491, "percent_with_a_gap": 100.0}, "partly_crystallised": false, "strongest_bragg_peak_of_the_cations": 0.252, "closest_pair_across_without_hydrogen": {"atoms": "Se–O", "angstrom": 2.93}, "hydrogens_on_no_anion": 0, "quench_ps": 15.6, "structure_from_learned_potential": {"lattice_angstrom": [[11.46, 0.0, 0.0], [-5.73, 9.924, 0.0], [0.0, 0.0, 23.23]], "sites_fractional": [["Mo", 0.1734, 0.6701, 0.059], ["Se", 0.8389, 0.3363, 0.9882], ["Se", 0.8355, 0.3344, 0.1296], ["Mo", 0.3379, 0.0031, 0.0595], ["Se", 0.007, 0.6722, 0.9887], ["Se", 0.0066, 0.6731, 0.1296], ["Mo", 0.1728, 0.17, 0.0598], ["Se", 0.8386, 0.8379, 0.9891], ["Se", 0.8407, 0.839, 0.132], ["Mo", 0.3407, 0.5032, 0.0596], ["Se", 0.0054, 0.17, 0.9884], ["Se", 0.0069, 0.1705, 0.1318], ["Mo", 0.5058, 0.8365, 0.0598], ["Se", 0.1719, 0.5013, 0.9888], ["Se", 0.1747, 0.5034, 0.1298], ["Mo", 0.505, 0.3357, 0.0602], ["Se", 0.1724, 0.0043, 0.9881], ["Se", 0.1729, 0.0043, 0.1312], ["Mo", 0.6741, 0.673, 0.061], ["Se", 0.3389, 0.3364, 0.9884], ["Se", 0.3394, 0.3366, 0.1315], ["Mo", 0.8399, 0.004, 0.0605], ["Se", 0.5073, 0.6704, 0.9887], ["Se", 0.5056, 0.6705, 0.1316], ["Mo", 0.6699, 0.1685, 0.0594], ["Se", 0.3398, 0.8367, 0.9878], ["Se", 0.3383, 0.8363, 0.1308], ["Mo", 0.8402, 0.5044, 0.0593], ["Se", 0.5046, 0.1687, 0.9886], ["Se", 0.5037, 0.1688, 0.1311], ["Mo", 0.0063, 0.8399, 0.0598], ["Se", 0.6739, 0.507, 0.9904], ["Se", 0.6734, 0.503, 0.1306], ["Mo", 0.0057, 0.3359, 0.0601], ["Se", 0.6728, 0.0029, 0.9886], ["Se", 0.6715, 0.0036, 0.131], ["O", 0.633, 0.1591, 0.5136], ["Lu", 0.0904, 0.4864, 0.7076], ["O", 0.251, 0.4309, 0.7142], ["O", 0.3079, 0.9541, 0.4516], ["Zr", 0.9723, 0.8154, 0.3149], ["O", 0.6243, 0.9737, 0.6786], ["O", 0.476, 0.9004, 0.5101], ["Zr", 0.3771, 0.0922, 0.653], ["O", 0.6283, 0.9931, 0.2863], ["Zr", 0.6245, 0.5202, 0.8281], ["Zr", 0.5056, 0.749, 0.4848], ["O", 0.8608, 0.4098, 0.3378], ["Lu", 0.181, 0.5006, 0.4682], ["O", 0.9256, 0.8358, 0.5079], ["O", 0.8052, 0.174, 0.5998], ["Lu", 0.6617, 0.3388, 0.5422], ["O", 0.2695, 0.6346, 0.3315], ["O", 0.1347, 0.3942, 0.3909], ["Lu", 0.5336, 0.047, 0.4403], ["O", 0.2189, 0.6495, 0.6476], ["O", 0.8343, 0.6589, 0.2638], ["O", 0.3573, 0.4001, 0.6135], ["O", 0.6766, 0.2197, 0.8365], ["O", 0.9341, 0.5346, 0.7126], ["Lu", 0.942, 0.2098, 0.415], ["O", 0.8672, 0.7745, 0.6223], ["Lu", 0.4453, 0.4473, 0.7052], ["O", 0.3926, 0.9365, 0.6134], ["Lu", 0.2643, 0.8161, 0.528], ["O", 0.272, 0.1458, 0.5954], ["O", 0.201, 0.8743, 0.8338], ["O", 0.3961, 0.0184, 0.731], ["O", 0.2907, 0.6293, 0.8732], ["O", 0.7601, 0.6998, 0.8491], ["Zr", 0.8772, 0.6583, 0.5454], ["O", 0.0577, 0.6925, 0.3349], ["O", 0.3149, 0.002, 0.3351], ["O", 0.1816, 0.2873, 0.8445], ["O", 0.6223, 0.8242, 0.5621], ["Zr", 0.0127, 0.1603, 0.811], ["O", 0.9933, 0.4925, 0.2323], ["Lu", 0.0753, 0.4483, 0.3063], ["O", 0.9702, 0.3534, 0.4853], ["Zr", 0.662, 0.607, 0.3145], ["O", 0.5155, 0.6562, 0.3161], ["O", 0.1349, 0.6614, 0.4512], ["Zr", 0.2777, 0.5286, 0.6072], ["O", 0.2433, 0.6585, 0.7593], ["Lu", 0.8488, 0.3966, 0.796], ["O", 0.6816, 0.4381, 0.768], ["O", 0.7835, 0.6233, 0.3833], ["Lu", 0.7274, 0.4129, 0.6781], ["O", 0.7948, 0.5135, 0.4815], ["O", 0.7234, 0.0662, 0.3949], ["O", 0.022, 0.3689, 0.7898], ["O", 0.1615, 0.9535, 0.6671], ["Lu", 0.9696, 0.7877, 0.839], ["Lu", 0.1727, 0.2333, 0.6632], ["O", 0.4042, 0.5499, 0.4502], ["O", 0.9054, 0.0855, 0.4908], ["O", 0.6378, 0.5454, 0.6671], ["Lu", 0.4084, 0.8029, 0.6926], ["O", 0.2061, 0.3791, 0.2796], ["O", 0.5888, 0.2047, 0.3771], ["Lu", 0.3417, 0.4604, 0.3542], ["Lu", 0.1898, 0.9981, 0.7622], ["O", 0.4844, 0.8702, 0.7876], ["Lu", 0.261, 0.4795, 0.8119], ["O", 0.4669, 0.5201, 0.7922], ["Lu", 0.6179, 0.5427, 0.4506], ["O", 0.0386, 0.8699, 0.3984], ["Zr", 0.66, 0.699, 0.6151], ["O", 0.927, 0.5722, 0.8523], ["O", 0.0788, 0.7719, 0.5723], ["O", 0.8044, 0.8391, 0.3347], ["O", 0.7676, 0.2524, 0.7195], ["O", 0.6651, 0.6084, 0.5446], ["O", 0.0067, 0.8045, 0.7525], ["O", 0.0053, 0.104, 0.6072], ["O", 0.6488, 0.2452, 0.2621], ["O", 0.8245, 0.4954, 0.5978], ["Lu", 0.25, 0.7981, 0.3795], ["O", 0.4671, 0.657, 0.6543], ["Lu", 0.094, 0.1698, 0.3019], ["O", 0.5518, 0.3577, 0.8795], ["Lu", 0.5987, 0.0777, 0.7657], ["Lu", 0.0671, 0.9726, 0.5715], ["Zr", 0.3074, 0.7776, 0.828], ["O", 0.5632, 0.2477, 0.6265], ["O", 0.0292, 0.0946, 0.3878], ["Lu", 0.2095, 0.0638, 0.409], ["O", 0.595, 0.4412, 0.2659], ["Lu", 0.4865, 0.2653, 0.3196], ["O", 0.6637, 0.7677, 0.4381], ["Lu", 0.0129, 0.7372, 0.6712], ["Lu", 0.6264, 0.8581, 0.352], ["O", 0.5266, 0.4483, 0.3705], ["Lu", 0.6026, 0.0081, 0.5812], ["Lu", 0.7903, 0.4557, 0.2481], ["O", 0.3307, 0.2187, 0.7113], ["O", 0.3122, 0.6478, 0.5356], ["O", 0.1832, 0.1185, 0.4943], ["O", 0.0808, 0.3691, 0.6299], ["Zr", 0.9678, 0.2295, 0.5513], ["Zr", 0.7304, 0.1932, 0.3242], ["O", 0.4605, 0.8295, 0.4072], ["O", 0.4979, 0.3468, 0.4983], ["O", 0.0216, 0.1454, 0.7266], ["Lu", 0.9254, 0.5648, 0.4034], ["O", 0.9289, 0.2236, 0.3154], ["O", 0.0873, 0.9864, 0.2764], ["O", 0.7871, 0.0566, 0.7864], ["Zr", 0.3181, 0.2872, 0.534], ["O", 0.2891, 0.2351, 0.347], ["O", 0.1917, 0.3675, 0.5324], ["O", 0.0404, 0.005, 0.8246], ["Lu", 0.8833, 0.9092, 0.4339], ["Lu", 0.8359, 0.1233, 0.6842], ["H", 0.0518, 0.541, 0.2008], ["H", 0.256, 0.9928, 0.303], ["H", 0.5995, 0.9851, 0.247], ["H", 0.3518, 0.6676, 0.3094], ["H", 0.7443, 0.9612, 0.7939], ["H", 0.623, 0.2509, 0.8572], ["H", 0.5012, 0.3328, 0.9148], ["H", 0.9394, 0.5565, 0.892]]}, "structure_after_r2scan": {"lattice_angstrom": [[11.46, 0.0, 0.0], [-5.73, 9.924, 0.0], [0.0, 0.0, 23.23]], "sites_fractional": [["Mo", 0.1738, 0.6818, 0.0572], ["Se", 0.8394, 0.3491, 0.9864], ["Se", 0.8354, 0.3467, 0.1285], ["Mo", 0.3381, 0.0148, 0.0577], ["Se", 0.0071, 0.6854, 0.9866], ["Se", 0.0079, 0.6857, 0.1282], ["Mo", 0.1732, 0.1832, 0.0581], ["Se", 0.8395, 0.8508, 0.9864], ["Se", 0.8404, 0.8509, 0.1306], ["Mo", 0.3405, 0.516, 0.0575], ["Se", 0.0056, 0.1829, 0.9867], ["Se", 0.0068, 0.1828, 0.1304], ["Mo", 0.5062, 0.8486, 0.0574], ["Se", 0.1713, 0.5131, 0.9864], ["Se", 0.1757, 0.5162, 0.129], ["Mo", 0.5063, 0.3486, 0.058], ["Se", 0.1728, 0.0175, 0.9859], ["Se", 0.1736, 0.0172, 0.1298], ["Mo", 0.6744, 0.6845, 0.0587], ["Se", 0.3396, 0.3489, 0.9863], ["Se", 0.3405, 0.3498, 0.1297], ["Mo", 0.8395, 0.0163, 0.0586], ["Se", 0.5077, 0.6823, 0.9859], ["Se", 0.5061, 0.6828, 0.1296], ["Mo", 0.6705, 0.1809, 0.0575], ["Se", 0.3398, 0.8488, 0.9855], ["Se", 0.3394, 0.8483, 0.1291], ["Mo", 0.8401, 0.5169, 0.0576], ["Se", 0.5046, 0.1804, 0.9866], ["Se", 0.5041, 0.1809, 0.1296], ["Mo", 0.0066, 0.8524, 0.0581], ["Se", 0.6737, 0.5179, 0.9874], ["Se", 0.6735, 0.5157, 0.1294], ["Mo", 0.0061, 0.3493, 0.0589], ["Se", 0.6732, 0.0156, 0.9861], ["Se", 0.6713, 0.0154, 0.1294], ["O", 0.6334, 0.154, 0.5133], ["Lu", 0.0898, 0.4853, 0.707], ["O", 0.2508, 0.4293, 0.7146], ["O", 0.308, 0.9487, 0.4508], ["Zr", 0.9679, 0.8067, 0.3163], ["O", 0.6274, 0.9715, 0.6803], ["O", 0.4745, 0.8954, 0.5109], ["Zr", 0.3781, 0.09, 0.6538], ["O", 0.6208, 0.9813, 0.2866], ["Zr", 0.6206, 0.5169, 0.8297], ["Zr", 0.5043, 0.7436, 0.4857], ["O", 0.8598, 0.4022, 0.336], ["Lu", 0.1801, 0.4949, 0.4689], ["O", 0.927, 0.8351, 0.5091], ["O", 0.8048, 0.1735, 0.6009], ["Lu", 0.6655, 0.3349, 0.5429], ["O", 0.2678, 0.6329, 0.3269], ["O", 0.1332, 0.3924, 0.3901], ["Lu", 0.5338, 0.0411, 0.4404], ["O", 0.219, 0.6464, 0.6469], ["O", 0.8335, 0.6501, 0.2641], ["O", 0.3587, 0.3977, 0.6142], ["O", 0.6759, 0.2212, 0.8381], ["O", 0.9335, 0.533, 0.7144], ["Lu", 0.94, 0.2062, 0.4156], ["O", 0.8679, 0.7728, 0.6233], ["Lu", 0.445, 0.4445, 0.7058], ["O", 0.395, 0.9335, 0.6159], ["Lu", 0.2607, 0.8085, 0.5268], ["O", 0.2727, 0.1439, 0.5968], ["O", 0.2044, 0.8765, 0.8345], ["O", 0.3979, 0.0191, 0.7327], ["O", 0.2839, 0.6268, 0.8732], ["O", 0.7632, 0.6911, 0.8535], ["Zr", 0.8781, 0.6565, 0.546], ["O", 0.0563, 0.6851, 0.3358], ["O", 0.3134, 0.9967, 0.3347], ["O", 0.1813, 0.2869, 0.8466], ["O", 0.6219, 0.8208, 0.5623], ["Zr", 0.0121, 0.1573, 0.8126], ["O", 0.0011, 0.5006, 0.2291], ["Lu", 0.0762, 0.4433, 0.3041], ["O", 0.9693, 0.3503, 0.486], ["Zr", 0.6605, 0.5977, 0.3139], ["O", 0.5122, 0.6453, 0.3164], ["O", 0.1358, 0.6581, 0.4519], ["Zr", 0.278, 0.5249, 0.6078], ["O", 0.2434, 0.659, 0.7583], ["Lu", 0.8511, 0.3971, 0.7973], ["O", 0.6848, 0.4407, 0.7702], ["O", 0.7834, 0.615, 0.3823], ["Lu", 0.7272, 0.4108, 0.6791], ["O", 0.7967, 0.5118, 0.4822], ["O", 0.7226, 0.0573, 0.3944], ["O", 0.0225, 0.3664, 0.7895], ["O", 0.1633, 0.952, 0.6684], ["Lu", 0.9732, 0.7857, 0.8405], ["Lu", 0.1712, 0.2296, 0.6643], ["O", 0.4034, 0.5417, 0.4511], ["O", 0.9056, 0.083, 0.4915], ["O", 0.6375, 0.5426, 0.6674], ["Lu", 0.4091, 0.8, 0.6924], ["O", 0.2062, 0.3721, 0.2797], ["O", 0.589, 0.1972, 0.376], ["Lu", 0.3406, 0.4517, 0.3549], ["Lu", 0.1909, 0.9989, 0.7629], ["O", 0.4869, 0.8687, 0.7889], ["Lu", 0.258, 0.4768, 0.8116], ["O", 0.4662, 0.5197, 0.7932], ["Lu", 0.6182, 0.5384, 0.4508], ["O", 0.034, 0.8641, 0.3994], ["Zr", 0.6612, 0.6974, 0.6159], ["O", 0.9474, 0.5759, 0.8528], ["O", 0.0798, 0.7712, 0.5733], ["O", 0.7983, 0.8281, 0.3336], ["O", 0.7672, 0.2513, 0.7213], ["O", 0.667, 0.6079, 0.5449], ["O", 0.0067, 0.8048, 0.7536], ["O", 0.0027, 0.1001, 0.6087], ["O", 0.6512, 0.2351, 0.2598], ["O", 0.8261, 0.4952, 0.5992], ["Lu", 0.2506, 0.792, 0.3787], ["O", 0.4663, 0.6546, 0.6544], ["Lu", 0.0922, 0.1622, 0.3033], ["O", 0.5412, 0.352, 0.8807], ["Lu", 0.5991, 0.0767, 0.7672], ["Lu", 0.0676, 0.9706, 0.5729], ["Zr", 0.3076, 0.7772, 0.827], ["O", 0.5648, 0.2444, 0.627], ["O", 0.0281, 0.0913, 0.3892], ["Lu", 0.2068, 0.0559, 0.4103], ["O", 0.595, 0.4305, 0.2655], ["Lu", 0.4839, 0.2565, 0.3201], ["O", 0.6622, 0.7612, 0.4383], ["Lu", 0.0129, 0.7358, 0.6723], ["Lu", 0.6226, 0.8474, 0.3521], ["O", 0.5262, 0.44, 0.3706], ["Lu", 0.6021, 0.0041, 0.5822], ["Lu", 0.7919, 0.4471, 0.2491], ["O", 0.3314, 0.2175, 0.7123], ["O", 0.3124, 0.643, 0.5357], ["O", 0.187, 0.1154, 0.4953], ["O", 0.0797, 0.3646, 0.6306], ["Zr", 0.9673, 0.2264, 0.5525], ["Zr", 0.7288, 0.1824, 0.3231], ["O", 0.4573, 0.8201, 0.4079], ["O", 0.5014, 0.3452, 0.5004], ["O", 0.0221, 0.1401, 0.7284], ["Lu", 0.9246, 0.5556, 0.4034], ["O", 0.9274, 0.2173, 0.3141], ["O", 0.0838, 0.9782, 0.2775], ["O", 0.7884, 0.0584, 0.7909], ["Zr", 0.3207, 0.2856, 0.5351], ["O", 0.2877, 0.229, 0.3486], ["O", 0.1903, 0.3622, 0.5336], ["O", 0.0404, 0.0033, 0.8278], ["Lu", 0.881, 0.9065, 0.4361], ["Lu", 0.837, 0.1229, 0.6853], ["H", 0.0626, 0.5907, 0.2161], ["H", 0.253, 0.9874, 0.3031], ["H", 0.5862, 0.9754, 0.2484], ["H", 0.3531, 0.6596, 0.3079], ["H", 0.7447, 0.9626, 0.7991], ["H", 0.6198, 0.2494, 0.8588], ["H", 0.4536, 0.3074, 0.8986], ["H", 0.9974, 0.5681, 0.8846]]}, "definitions": "The barrier for holes is the channel's valence edge less the insulator's, and that for electrons is the insulator's conduction edge less the channel's. By our own rule, the glass's valence edge passes over one filled level for every 20 anions, which in oxides usually puts it 0.2 to 0.7 eV under the highest, and with nitrogen can put it further. Its conduction edge passes over up to as many empty levels that are spread over fewer than ten atoms.", "run_times": ["r²SCAN and HSE06 on the channel in our DFT code, 2 runs (3 to 12 atoms): 10 to 58 s each on 16 vCPUs (AMD EPYC).", "melt, quench and vibrations of the glass with PET-MAD, 6 runs (98 atoms): 1,719 to 1,880 s each on 4 vCPUs (AMD EPYC).", "r²SCAN relaxation of the glass in our DFT code, 6 runs (98 atoms): 248 to 1,108 s each on 16 vCPUs (AMD EPYC, Intel Xeon).", "levels of the glass in our DFT code, once with HSE06 and twice with dielectric-dependent PBE0, 6 runs (98 atoms): 368 to 1,515 s each on 16 vCPUs (AMD EPYC, Intel Xeon).", "melt and quench of the film with PET-MAD, 16 runs (126 atoms): 690 to 2,438 s each on 4 vCPUs (AMD EPYC, Intel Xeon).", "relaxation of the sheet on the film with PET-MAD and D3, 16 runs (162 atoms): 338 to 727 s each on 4 vCPUs (AMD EPYC).", "r²SCAN+rVV10 relaxation of the stack in our DFT code, 16 runs (162 atoms): 112 to 568 s each on 16 vCPUs (AMD EPYC, Intel Xeon)."]}